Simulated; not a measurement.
{"formula": "La8In2Sn", "space_group": "Immm", "property": "a calculation that gave no result", "of": {"calculation": "a Mössbauer calculation", "settings": {"element": "Sn"}}, "method": {"name": "a Mössbauer calculation, for the crystal as relaxed in r²SCAN", "program": "dft"}, "notes": ["The remaining notes are on the crystal's structure and ground state.", "r²SCAN can give a metal moments that are too large, or that the real one lacks, and can choose the wrong order."], "structure": {"cell": {"a": 5.386, "b": 8.684, "c": 15.932}, "sites": [["La", "4g", 0, 0.3031, 0], ["La", "4i", 0, 0, 0.1343], ["La", "8l", 0, 0.2235, 0.3453], ["In", "4j", 0.5, 0, 0.3065], ["Sn", "2b", 0, 0.5, 0.5]], "relaxed_in": "r²SCAN", "starting_structure": "a calculated one from the Alexandria database"}, "ground_state": {"method": "r²SCAN", "program": "dft", "energy_above_hull_meV_per_atom": 79, "magnetic_order": "antiferromagnetic"}, "notes_on_the_results": {"notes": ["The electrons settled in another state when they were calculated again."]}, "run_times": {"this_calculation": ["r²SCAN single point with electric field gradients, 3 runs (22 atoms, spin-polarised): from 7.9 min (135 k-points) to 10 min (288 k-points) on 16 vCPUs (Intel Xeon), summing to 26 min."]}}